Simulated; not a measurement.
{"property": "XPS core-level shifts at a defect", "host": "zinc-blende InP", "formula": "InP", "space_group": "F-43m", "defect": "Ru on a site of In", "symbol": "Ru_In(+1)", "charge": 1, "series": ["Core-level shifts of the host's atoms around a guest on a site of In in zinc-blende InP"], "method": "Every value is calculated by DFT, and not measured, in the plane-wave PAW program VASP 6.6.1. The cell has 216 sites, on a lattice from r²SCAN in our DFT code, with one mean-value k-point, a cutoff of 320 eV and the PAW files In, P_GW and Ru_pv. The In that gets a hole has In_d instead, whose d shell is in the valence, both with the hole and without, but not in the relaxation or the table of atoms. The start is the lowest state of this charge in an earlier search of many sites, shapes and spins, in r²SCAN and HSE06. Its relaxation is in the meta-GGA r²SCAN, as a closed shell. That state's bonds, charges and core levels are used to choose at most three atoms, within 5.5 Å of the defect. On that structure, r²SCAN, the screened hybrid HSE06 and the GGA PBEsol give each one's binding energy as the difference of two total energies (ΔSCF), without and with a whole core hole. Its electron leaves the cell, the valence electrons relax, and the atoms and the other core electrons are held. The hole has no spin, and there is no spin–orbit coupling. Such an energy holds a constant of the PAW file, so only its shift is given, from a reference in the same supercell. Our own code aligns each cell with the perfect one by its far atoms' core levels, and takes out the potential of a charged defect's images, as Kumagai and Oba's point charges (Phys. Rev. B 89, 195205) in the crystal's calculated static permittivity. Bader charges are from critic2, with the smooth valence density summed in the whole density's basins, so they can differ from all-electron ones. The warm-ups start from neutral atoms' density, which in a charged cell draws a harmless warning from VASP's mixer (BRMIX).", "definitions": "A positive shift is to a higher binding energy. It's that between two peaks of one sample, with one Fermi level, in the limit of few defects. A defect that moves the Fermi level also moves all the peaks together, which isn't counted. A charged defect's own potential is counted, with no screening by free carriers or by a nearby defect of the other sign. The initial-state part is from the Kohn–Sham core level in the ground state, and the screening part is the rest, which is negative where the electrons screen the hole better than at the reference. The final state is the one that an SCF with a closed shell reached, and there are no satellites, widths or intensities. Few atoms lie beside a dilute defect, so a shift doesn't show that its peak could be seen. A small v is a vacancy.", "lab_check": "This method missed its lab check, whose mark was a mean miss of 25%. On 36 shifts of a host's atom with one or two known bonds changed, r²SCAN's mean miss was 0.63 eV, or 56% of the measured shifts' mean size (59% in HSE06 and 52% in PBEsol). Of the 34 that were measured at 0.3 eV or more, it gave 33 the right sign and 1 almost no shift, but it gave the smaller shift of Si–H in silicon the wrong sign. All are lines of O, C, Si, Ge or As, so no metal's line was checked, and none was measured at a lone defect in a bulk crystal. They are of the same bond at a surface, at an interface or in a film, where its strain, screening and charge differ. Our shift was too large in 13 of the 14 where our defect was charged (mostly O–H), and too small in 15 of the 22 where it was neutral. On 6 shifts between two forms of a guest, mostly in heavily doped or implanted samples, r²SCAN's mean miss was 2.55 eV (89%), with every sign right. Most of that miss is from two shifts in SiO₂ between forms of opposite charge, which it made about 2.5 times too large.", "known_error": "In our tests in r²SCAN, a cell about twice as large moved 35 shifts at 16 charged defects by a mean 0.02 eV (1.5% of their mean size) and at most 0.08, and 12 shifts at 6 neutral ones by a mean 0.04 eV (6%) and at most 0.15, at a deep defect in silicon. A cutoff of 600 eV with harder PAW files for the light elements moved 20 shifts by a mean 0.01 eV (0.7%). Like atoms' core levels in the perfect cells differ by up to 0.04 eV, and mostly by under 0.01, so a shift of under 0.1 eV means little. Searching 47 defects again, with three times the random moves, found a state that was over 0.1 eV lower at 5 of their 154 stable charges (3%), all in oxides.", "notes": ["Ru's own line isn't given, as this defect is the reference for Ru's other forms in this crystal.", "With one k-point, atoms that should be alike beside a deep defect in silicon can differ in their places and shifts, and the most shifted of them is the one given. This host's narrow gap probably gives it the same error.", "In our tests on a few gas molecules, the frozen core of this PAW file for P made P 2p shifts about 8% larger than all-electron ΔSCF's in PySCF."], "lines": [{"line": "P 2p", "atom": "P2", "which": "the P whose bonds the defect changes most, or one of several such, which is on or near a site of its own, 2.3 Å from the nearest part of the defect", "neighbours_in_r²SCAN": "1 Ru at 2.27 Å and 3 In at 2.63 Å", "Bader_charge_in_r²SCAN_e": -0.58, "against": "the line of P in the perfect crystal", "shift_eV": {"r²SCAN": 0.58, "HSE06": 0.6, "PBEsol": 0.51}, "agreement_between_methods": "The three methods agree on the sign. They span 0.09 eV, or 16% of their mean size.", "parts_in_r²SCAN_eV": {"initial_state": 0.7, "screening": -0.12}, "alignment_and_images_included_in_r²SCAN_eV": 0.15, "reference_sites_in_r²SCAN": [{"neighbours": "4 In at 2.56 Å", "Bader_charge_e": -0.82}]}, {"line": "In 3d", "atom": "In8", "which": "of the In at and around the defect, the one with the largest initial-state shift, which is on or near a site of its own, 4.1 Å from the nearest part of the defect", "neighbours_in_r²SCAN": "4 P at 2.55 to 2.63 Å", "Bader_charge_in_r²SCAN_e": 0.81, "against": "the line of In in the perfect crystal", "shift_eV": {"r²SCAN": 0.17, "HSE06": 0.2, "PBEsol": 0.14}, "agreement_between_methods": "The three methods agree on the sign. They span 0.06 eV, or 35% of their mean size.", "parts_in_r²SCAN_eV": {"initial_state": 0.24, "screening": -0.07}, "alignment_and_images_included_in_r²SCAN_eV": 0.14, "reference_sites_in_r²SCAN": [{"neighbours": "4 P at 2.56 Å", "Bader_charge_e": 0.82}]}], "structure_in_r²SCAN": {"shape": "One Ru lies on a 4-fold site of In, with 4 P at 2.27 to 2.28 Å.", "largest_force_eV_per_Å": 0.03, "triplet_above_the_closed_shell_at_this_structure_and_k_point_eV": 0.92, "nearest_and_most_shifted_atoms": {"columns": "atom, x, y and z (Å from the defect's middle), Bader charge (e), and initial-state shift (eV; In 3d and P 2p) from its own site in the perfect crystal, or for one of the defect's own atoms from its reference. The initial-state shifts of In are rough here, with the d shell frozen, which has moved them by up to 0.6 eV, or more than their size", "rows": ["Ru1 0.000 0.000 0.000 +0.12 –", "P2 -1.312 1.313 -1.314 -0.58 +0.70", "P3 1.308 -1.310 -1.323 -0.58 +0.70", "P4 1.311 1.322 1.308 -0.58 +0.70", "P5 -1.323 -1.310 1.308 -0.58 +0.70", "In6 0.015 -2.912 2.910 +0.81 +0.28", "In7 2.913 -0.016 2.910 +0.81 +0.28", "In8 2.911 -2.912 0.013 +0.81 +0.28", "In9 -0.026 2.921 2.910 +0.81 +0.27", "In10 -2.923 0.025 2.910 +0.81 +0.27", "In11 2.913 2.922 -0.028 +0.81 +0.27", "In12 2.912 0.024 -2.924 +0.81 +0.27", "In13 -2.922 -2.914 -0.028 +0.81 +0.27", "In14 -0.025 -2.913 -2.924 +0.81 +0.27", "In15 -2.917 -0.018 -2.920 +0.81 +0.27", "In16 -2.920 2.918 0.016 +0.81 +0.27"]}, "primitive_cell_Å": ["2.9534 -2.9534 0.0000", "-2.9534 0.0000 -2.9533", "2.9534 2.9534 0.0000"], "supercell_matrix": [[-3, -6, -3], [-3, 0, 3], [-3, 0, -3]], "nearest_image_Å": 17.7}, "run_times": ["r²SCAN relaxation in VASP, with core levels and a triplet's single point (216 atoms): 787 s on 16 vCPUs (AMD EPYC).", "r²SCAN relaxation of the perfect cell in VASP, with core levels (216 atoms): 286 s on 16 vCPUs (Intel Xeon).", "r²SCAN single point in VASP, and its Bader charges in critic2, 2 runs (216 atoms): 446 to 474 s each on 16 vCPUs (AMD EPYC, Intel Xeon).", "r²SCAN single points without a core hole and with each, in VASP, from a semilocal warm-up, 4 runs (216 atoms): 496 to 1,099 s each on 16 vCPUs (AMD EPYC).", "HSE06 single point without a core hole, in VASP, from a semilocal warm-up, 4 runs (216 atoms): 1,585 to 3,139 s each on 16 vCPUs (AMD EPYC).", "HSE06 single point with a core hole, in VASP, from a semilocal warm-up, 4 runs (216 atoms): 2,287 to 2,833 s each on 16 vCPUs (AMD EPYC, Intel Xeon).", "PBEsol single points without a core hole and with each, in VASP, from a semilocal warm-up, 4 runs (216 atoms): 291 to 1,129 s each on 16 vCPUs (AMD EPYC, Intel Xeon).", "PBEsol single point without a core hole, in VASP, from a semilocal warm-up (216 atoms): 126 s on 16 vCPUs (Intel Xeon)."]}